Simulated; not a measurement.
{"formula": "BiSeI", "space_group": "Pnma", "property": "the gap in a hybrid made for molecules, with unscreened exchange at long range", "method": {"name": "a long-range corrected hybrid, starting from the crystal as relaxed in r²SCAN+rVV10", "program": "dft", "settings": {"hybrid": "CAM-B3LYP"}, "run_in": "CAM-B3LYP", "as_run": ["The DFT code calculated the crystal as relaxed in r²SCAN+rVV10, with no atom moved, in CAM-B3LYP, which has 19% exact exchange at short range and 65% at long range, with parameters fitted to molecules."], "in_general": "CAM-B3LYP (Yanai et al., 2004) and LC-ωPBE (Vydrov and Scuseria, 2006) lack a crystal's screening. Spin–orbit coupling and zero-point motion are left out. Allowing for those, in our tests CAM-B3LYP's gaps were 1 to 3 eV too wide in semiconductors and main-group oxides, and LC-ωPBE's 4 to 5, reaching 5 and 7 with partly filled d shells. CAM-B3LYP was within about 1 eV in alkali halides and alkaline-earth fluorides. The DFT code gives the levels and the moments. Our own scripts find the band edges, taking levels between the k-mesh's points from a like hybrid of shorter range.", "caveats": ["Spin–orbit coupling, which is left out, may narrow this gap. In our tests on 266 insulators with bismuth, pooled over methods from PBE and r²SCAN to hybrids and G₀W₀, it took 0.45 eV off the gap in the median, and up to 1.7."]}, "notes": ["The DFT code calculated the crystal as relaxed in r²SCAN+rVV10, with no atom moved, in CAM-B3LYP, which has 19% exact exchange at short range and 65% at long range, with parameters fitted to molecules."], "values": {"band_gap_by_CAM-B3LYP_in_eV": 4.56}, "structure": {"cell": {"a": 8.795, "b": 4.226, "c": 10.663}, "sites": [["Bi", "4c", 0.1256, 0.25, 0.1285], ["Se", "4c", 0.3313, 0.25, 0.4511], ["I", "4c", 0.0152, 0.25, 0.6735]], "relaxed_in": "r²SCAN+rVV10", "starting_structure": "a measured one from the Crystallography Open Database"}, "notes_on_the_results": {"notes": ["Band gap (CAM-B3LYP): 4.56 eV, indirect, from a point near k = (0.01, 0, 0.42) to a point near k = (0.3, 0.01, 0.38). At their nearest, the two edges' k-points lie 0.21 Å⁻¹ apart. The least direct gap is 4.65 eV, at a point near k = (0.28, 0, 0.36). Spin–orbit coupling, which is left out, may narrow this gap. In our tests on 266 insulators with bismuth, pooled over methods from PBE and r²SCAN to hybrids and G₀W₀, it took 0.45 eV off the gap in the median, and up to 1.7. r²SCAN+rVV10's own gap is 1.81 eV, and its least direct gap is 1.84 eV. Here k is in the reciprocal axes of the conventional cell."]}, "run_times": {"this_calculation": ["CAM-B3LYP single point (12 atoms, 32 k-points): 3.9 min on 16 vCPUs (Intel Xeon).", "The DFT code, double-range-separated hybrid single point with band energies (12 atoms, 32 k-points, bands at 4 k-points): 1.8 min on 16 vCPUs (AMD EPYC).", "Together these used 91 vCPU-minutes."]}}